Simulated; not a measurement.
{"material": "Ca(001) on Ta-ended Ta₂N(0001) (ε-Fe₂N structure)", "family": "metal films on conducting carbides and nitrides", "design": {"metal": "Ca(001)", "substrate": "Ta2N(0001):Ta"}, "interface": "Ca(001) on Ta-ended Ta₂N(0001) (ε-Fe₂N structure)", "metal_structure": "fcc", "model": "A clean film on a clean face, at 0 K. It is strained to a common cell with at least six of its atoms to a layer, and never to a smaller one or a multiple of that, even where the two lattices match, so it usually meets the face at many different sites. The work of adhesion is the work to part them, or twice the metal's surface energy if that is less. The contact angle follows from it by the Young–Dupré equation.", "method": "r²SCAN+rVV10 with PAW at 450 eV, in the DFT code. The learned potential PET-MAD searched for the face's reconstruction and the film's placing, and DFT relaxed the lowest that it found, with the ceramic's lower half held and the film's outer layers rigid. There is no dipole correction. Each material's crystal and surface energy, and an insulator's band edges, were calculated once beforehand, and aren't among this design's timed runs.", "check_against_measurements": {"summary": "The work of adhesion was compared with published wetting, mostly read at second hand (Samsonov 1980, Xiao 1996, Nicholas 1998, Frage 2002, and others). Nearly all is of liquid drops, whose works were divided by 0.78, the median ratio of the liquids' measured tensions to the calculated surface energies. Only six pairs on these crystals were scored, too few for a verdict. Changes between Ag, Cu, Co and Ni on TiN were 0.89 J/m² off, against 1.68 for predicting none. The one change of substrate was 2.7 J/m² off, against a single doubtful angle for Co on ZrN, so the least change is supported only for a change of metal. On TiN and TiC, Ag, Cu, Co and Sn came out 0.5 to 1.2 J/m² too high. Pairs that reacted in the laboratory or were disputed were left out, though some are allowed here, such as Co on TiC. The angle was not scored, and the height is unchecked. Those six are all on the rock salt structure. Two that were found later, Cu on Mo₂C and Ag on Ti₂SnC, were missed by 0.1 and 0.2 J/m². The second was calculated to wet fully, so its value is just twice silver's surface energy. The other structures are unchecked, as are films of Sb, Bi and compounds.", "properties": {"work of adhesion": {"bar": "missed, with an error in a change of 1.30 J/m² where at most 0.45 was allowed, on 4 independent changes where 8 were needed", "least_change_taken_as_resolved": "1.5 J/m²"}}}, "warnings": ["This face's ending names its highest atoms, or an ionic crystal's highest cation, which needn't make up its whole outer plane.", "To fit the cell, the film is strained by over 7% in one direction, far more than a thick film would hold. The work to part is that strained film's, while the metal's surface energy, which sets the contact angle and caps the work of adhesion, is the unstrained one."], "work_of_adhesion_J_per_m2": 1.1, "work_to_part_J_per_m2": 2.26, "work_to_part_before_sides_relax_J_per_m2": 2.34, "work_to_part_by_PET_MAD_J_per_m2": 2.01, "given_back_as_sides_relax_J_per_m2": {"film": 0.03, "ceramic": 0.05}, "contact_angle_degrees": 0, "metal_surface_energy_J_per_m2": 0.55, "ceramic_surface_energy_mean_of_both_faces_J_per_m2": 3.24, "first_layer_above_highest_ceramic_atom_angstrom": 2.68, "first_layer_to_nearest_ceramic_atom": {"Ca–Ta": {"least_angstrom": 2.97, "mean_angstrom": 3.12, "film_atoms": 8, "film_atoms_near_the_least": 8, "near_means_within_angstrom": 0.35}, "Ca–N": {"least_angstrom": 3.91, "mean_angstrom": 4.38, "film_atoms": 8, "film_atoms_near_the_least": 2, "near_means_within_angstrom": 0.35}}, "in_the_top_angstrom_of_a_cell_of_the_bare_face": "3 Ta", "area_angstrom2": 120.7, "film_principal_strains": [0.0638, -0.0787], "angle_as_laid_between_film_shortest_in_plane_bond_and_face_shortest_repeat_degrees": 8.9, "k_mesh": [5, 1, 1], "crystals": ["Ta₂N is indexed in P-31m, with a = 5.279 Å, c = 4.921 Å, as DFT relaxed it. It started from the Materials Project's entry mp-1079438, which PET-MAD relaxed first."], "structure_relaxed_by_PET_MAD": {"cell_angstrom": [[5.279, 0.0, 0.0], [-2.639, 22.858, 0.0], [0.0, 0.0, 30.684]], "elements": ["Ta", "Ta", "Ta", "Ta", "Ta", "Ta", "Ta", "Ta", "Ta", "Ta", "Ta", "Ta", "Ta", "Ta", "Ta", "N", "N", "N", "N", "N", "Ta", "Ta", "Ta", "Ta", "Ta", "Ta", "Ta", "Ta", "Ta", "Ta", "Ta", "Ta", "Ta", "Ta", "Ta", "N", "N", "N", "N", "N", "N", "N", "N", "N", "N", "Ta", "Ta", "Ta", "Ta", "Ta", "Ta", "Ta", "Ta", "Ta", "Ta", "Ta", "Ta", "Ta", "Ta", "Ta", "N", "N", "N", "N", "N", "Ta", "Ta", "Ta", "Ta", "Ta", "Ta", "Ta", "Ta", "Ta", "Ta", "Ta", "Ta", "Ta", "Ta", "Ta", "N", "N", "N", "N", "N", "N", "N", "N", "N", "N", "Ca", "Ca", "Ca", "Ca", "Ca", "Ca", "Ca", "Ca", "Ca", "Ca", "Ca", "Ca", "Ca", "Ca", "Ca", "Ca", "Ca", "Ca", "Ca", "Ca", "Ca", "Ca", "Ca", "Ca", "Ca", "Ca", "Ca", "Ca", "Ca", "Ca", "Ca", "Ca"], "positions_angstrom": [[1.786, 15.261, 13.894], [1.604, 6.12, 13.738], [-0.908, 10.695, 13.832], [-0.78, 19.913, 13.675], [4.391, 1.62, 13.79], [-0.8, 16.72, 13.811], [4.314, 7.574, 13.759], [1.698, 12.105, 13.655], [1.69, 21.36, 13.915], [1.811, 2.97, 13.738], [1.965, 18.363, 13.631], [1.811, 9.13, 13.834], [-0.803, 13.658, 13.739], [1.707, 0.009, 13.879], [4.412, 4.577, 13.804], [0.064, 18.273, 12.581], [-0.014, 9.144, 12.593], [2.645, 13.733, 12.599], [-0.038, -0.008, 12.608], [2.628, 4.591, 12.576], [0.891, 16.764, 11.341], [0.869, 7.644, 11.371], [3.519, 12.23, 11.331], [-1.795, 21.331, 11.408], [3.5, 3.068, 11.34], [3.507, 15.249, 11.382], [3.516, 6.089, 11.36], [0.859, 10.662, 11.371], [0.876, 19.781, 11.293], [0.853, 1.493, 11.374], [-1.702, 18.278, 11.336], [3.515, 9.162, 11.364], [0.901, 13.741, 11.359], [3.491, -0.023, 11.41], [0.89, 4.575, 11.338], [2.65, 16.763, 10.099], [2.636, 7.628, 10.115], [0.008, 12.2, 10.109], [-0.024, 21.344, 10.117], [-0.001, 3.04, 10.112], [-0.009, 15.244, 10.109], [-0.0, 6.107, 10.109], [2.632, 10.674, 10.114], [2.659, 19.811, 10.098], [2.632, 1.513, 10.124], [1.76, 15.238, 8.859], [1.76, 6.095, 8.859], [-0.879, 10.667, 8.859], [-0.879, 19.81, 8.859], [4.4, 1.523, 8.859], [-0.879, 16.764, 8.859], [-0.879, 7.62, 8.859], [1.76, 12.192, 8.859], [1.76, 21.335, 8.859], [1.76, 3.049, 8.859], [1.759, 18.287, 8.859], [1.759, 9.143, 8.859], [-0.881, 13.715, 8.859], [1.759, 0.0, 8.859], [4.398, 4.572, 8.859], [0.0, 18.286, 7.675], [0.0, 9.143, 7.675], [2.64, 13.715, 7.675], [-2.639, 22.858, 7.675], [2.64, 4.571, 7.675], [0.904, 16.722, 6.427], [0.904, 7.578, 6.427], [3.543, 12.15, 6.427], [-1.736, 21.294, 6.427], [3.543, 3.007, 6.427], [-1.736, 15.279, 6.427], [3.543, 6.136, 6.427], [0.903, 10.707, 6.427], [0.903, 19.851, 6.427], [0.903, 1.564, 6.427], [-1.805, 18.287, 6.427], [3.474, 9.143, 6.427], [0.834, 13.715, 6.427], [3.474, -0.0, 6.427], [0.834, 4.572, 6.427], [2.64, 16.763, 5.5], [2.64, 7.62, 5.5], [0.001, 12.191, 5.5], [0.001, 21.335, 5.5], [0.001, 3.048, 5.5], [0.0, 15.239, 5.5], [0.0, 6.095, 5.5], [2.64, 10.667, 5.5], [2.64, 19.81, 5.5], [2.64, 1.524, 5.5], [1.438, 17.686, 16.509], [4.482, 14.837, 16.596], [0.892, 23.313, 16.618], [3.761, 20.557, 16.586], [0.308, 28.985, 16.553], [3.202, 26.149, 16.588], [-0.383, 34.767, 16.555], [2.568, 31.887, 16.564], [4.143, 17.657, 19.559], [1.852, 14.796, 19.574], [3.506, 23.347, 19.598], [1.185, 20.496, 19.585], [2.876, 29.05, 19.567], [0.558, 26.198, 19.587], [2.202, 34.783, 19.557], [-0.093, 31.916, 19.566], [1.527, 17.636, 22.41], [4.496, 14.778, 22.41], [0.867, 23.35, 22.41], [3.836, 20.493, 22.41], [0.207, 29.065, 22.41], [3.177, 26.208, 22.41], [-0.453, 34.78, 22.41], [2.517, 31.922, 22.41], [4.166, 17.636, 25.184], [1.857, 14.778, 25.184], [3.506, 23.35, 25.184], [1.197, 20.493, 25.184], [2.847, 29.065, 25.184], [0.537, 26.208, 25.184], [2.187, 34.78, 25.184], [-0.123, 31.922, 25.184]]}, "structure_relaxed_by_DFT": {"cell_angstrom": [[5.279, 0.0, 0.0], [-2.639, 22.858, 0.0], [0.0, 0.0, 30.684]], "elements": ["Ta", "Ta", "Ta", "Ta", "Ta", "Ta", "Ta", "Ta", "Ta", "Ta", "Ta", "Ta", "Ta", "Ta", "Ta", "N", "N", "N", "N", "N", "Ta", "Ta", "Ta", "Ta", "Ta", "Ta", "Ta", "Ta", "Ta", "Ta", "Ta", "Ta", "Ta", "Ta", "Ta", "N", "N", "N", "N", "N", "N", "N", "N", "N", "N", "Ta", "Ta", "Ta", "Ta", "Ta", "Ta", "Ta", "Ta", "Ta", "Ta", "Ta", "Ta", "Ta", "Ta", "Ta", "N", "N", "N", "N", "N", "Ta", "Ta", "Ta", "Ta", "Ta", "Ta", "Ta", "Ta", "Ta", "Ta", "Ta", "Ta", "Ta", "Ta", "Ta", "N", "N", "N", "N", "N", "N", "N", "N", "N", "N", "Ca", "Ca", "Ca", "Ca", "Ca", "Ca", "Ca", "Ca", "Ca", "Ca", "Ca", "Ca", "Ca", "Ca", "Ca", "Ca", "Ca", "Ca", "Ca", "Ca", "Ca", "Ca", "Ca", "Ca", "Ca", "Ca", "Ca", "Ca", "Ca", "Ca", "Ca", "Ca"], "positions_angstrom": [[1.746, 15.275, 13.884], [1.583, 6.145, 13.709], [-0.948, 10.73, 13.776], [-0.806, 19.924, 13.656], [4.336, 1.599, 13.741], [-0.806, 16.67, 13.76], [4.3, 7.534, 13.726], [1.616, 12.108, 13.636], [1.67, 21.319, 13.869], [1.785, 2.939, 13.703], [1.968, 18.299, 13.604], [1.841, 9.128, 13.793], [-0.853, 13.679, 13.741], [1.734, -0.002, 13.843], [4.416, 4.592, 13.79], [0.057, 18.275, 12.577], [-0.008, 9.145, 12.599], [2.62, 13.724, 12.6], [-0.036, -0.015, 12.616], [2.624, 4.58, 12.59], [0.894, 16.762, 11.346], [0.877, 7.633, 11.369], [3.524, 12.202, 11.365], [-1.778, 21.33, 11.399], [3.515, 3.058, 11.349], [3.506, 15.248, 11.391], [3.515, 6.084, 11.367], [0.87, 10.652, 11.364], [0.898, 19.794, 11.329], [0.868, 1.503, 11.376], [-1.705, 18.278, 11.327], [3.521, 9.149, 11.364], [0.886, 13.732, 11.365], [3.502, -0.016, 11.397], [0.881, 4.572, 11.357], [2.653, 16.756, 10.107], [2.638, 7.62, 10.118], [0.003, 12.194, 10.122], [-0.011, 21.34, 10.127], [0.002, 3.039, 10.115], [-0.011, 15.238, 10.12], [-0.002, 6.098, 10.12], [2.638, 10.669, 10.118], [2.658, 19.815, 10.106], [2.635, 1.514, 10.128], [1.76, 15.238, 8.859], [1.76, 6.095, 8.859], [-0.879, 10.667, 8.859], [-0.879, 19.81, 8.859], [4.4, 1.523, 8.859], [-0.879, 16.764, 8.859], [-0.879, 7.62, 8.859], [1.76, 12.192, 8.859], [1.76, 21.335, 8.859], [1.76, 3.049, 8.859], [1.759, 18.287, 8.859], [1.759, 9.143, 8.859], [-0.881, 13.715, 8.859], [1.759, 0.0, 8.859], [4.398, 4.572, 8.859], [0.0, 18.286, 7.675], [0.0, 9.143, 7.675], [2.64, 13.715, 7.675], [-2.639, 22.858, 7.675], [2.64, 4.571, 7.675], [0.904, 16.722, 6.427], [0.904, 7.578, 6.427], [3.543, 12.15, 6.427], [-1.736, 21.294, 6.427], [3.543, 3.007, 6.427], [-1.736, 15.279, 6.427], [3.543, 6.136, 6.427], [0.903, 10.707, 6.427], [0.903, 19.851, 6.427], [0.903, 1.564, 6.427], [-1.805, 18.287, 6.427], [3.474, 9.143, 6.427], [0.834, 13.715, 6.427], [3.474, -0.0, 6.427], [0.834, 4.572, 6.427], [2.64, 16.763, 5.5], [2.64, 7.62, 5.5], [0.001, 12.191, 5.5], [0.001, 21.335, 5.5], [0.001, 3.048, 5.5], [0.0, 15.239, 5.5], [0.0, 6.095, 5.5], [2.64, 10.667, 5.5], [2.64, 19.81, 5.5], [2.64, 1.524, 5.5], [1.444, 17.734, 16.501], [4.478, 14.881, 16.612], [0.895, 23.315, 16.608], [3.777, 20.566, 16.587], [0.264, 28.995, 16.562], [3.216, 26.133, 16.575], [-0.406, 34.822, 16.543], [2.583, 31.891, 16.505], [4.143, 17.663, 19.511], [1.845, 14.808, 19.512], [3.514, 23.336, 19.538], [1.184, 20.499, 19.524], [2.869, 29.051, 19.51], [0.557, 26.194, 19.526], [2.2, 34.783, 19.502], [-0.095, 31.918, 19.485], [1.531, 17.634, 22.32], [4.5, 14.777, 22.32], [0.871, 23.349, 22.32], [3.84, 20.491, 22.32], [0.211, 29.063, 22.32], [3.18, 26.206, 22.32], [-0.449, 34.778, 22.32], [2.52, 31.921, 22.32], [4.17, 17.634, 25.094], [1.861, 14.777, 25.094], [3.51, 23.349, 25.094], [1.201, 20.491, 25.094], [2.85, 29.063, 25.094], [0.541, 26.206, 25.094], [2.191, 34.778, 25.094], [-0.119, 31.921, 25.094]]}, "work_of_adhesion_is_capped": "The calculated work to part is larger than the metal's own work of cohesion, so the work of adhesion is the latter. The work to part is the interface's, and a margin of under about 0.1 J/m² doesn't settle which would break first.", "run_times": ["search of a film's placings with PET-MAD (122 atoms): 38 s on 16 vCPUs (Intel Xeon).", "r²SCAN+rVV10 relaxation of a slab, 5 runs (32 to 122 atoms): 31 to 476 s each on 16 vCPUs (AMD EPYC, Intel Xeon)."]}